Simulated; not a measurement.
{"material": "amorphous SiO₂/largely crystalline HfO₂ with an oxide layer of 50% Bi and 50% Ca", "family": "dipole layers between amorphous silica and largely crystalline hafnia", "design": {"dopant": "Ca", "codopant": "Bi", "share": 50}, "added_cations_1e14_per_cm2": {"Bi": 3.63, "Ca": 3.63}, "method": "Learned potentials made this structure. NEP89 quenched the two films, and PET-MAD relaxed them, and then, with every mass set to 25 u, melted the middle of the stack at 5000 K, held it at 3200 K for 4.5 ps, cooled it to 1400 K in 9 ps and then to 100 K, and relaxed it. r²SCAN at 500 eV (PAW, Γ point, dipole correction) then relaxed it for up to 12 steps, towards 0.12 eV/Å. Atoms tagged 0 stayed where the potentials put them, and those tagged 2 moved as one body. The undoped stacks' and crystalline oxides' values were calculated beforehand in the DFT code, with the same PAW files. A threshold shift is the vacuum step of a blank, which is the same stack with a layer of HfO₂, less this stack's.", "check_against_measurements": "This method missed its check: for six elements, differences between mean shifts were 0.32 V off, where 0.25 was allowed and predicting no change gives 0.44. That supports a large change's direction, and not its size. The other quantities are unchecked. No measured shift was compared for Bi. No measured shift was compared for Ca.", "limits": "There is no silicon channel, gate metal or fixed charge, and the layer was put at the interface by hand. The potentials have no explicit long-range electrostatics. PET-MAD's energies favour large dipoles more than r²SCAN's do, so it probably exaggerates differences between layers. The slab's free faces can set its gap. The melt's height is fixed by an assumed volume for each oxide, which the added thickness mostly repeats.", "note": "This is one small glass. Its step scatters from glass to glass by 0.6 to 1.2 V, depending on the layer, so only the mean of many is a prediction. A state's shares are as the DFT code divides it among the atoms, and another division would give other shares.", "zero_of_the_shifts": "The blank only adds HfO₂ to HfO₂, which should shift nothing, yet its vacuum step lies 0.26 ± 0.05 V from that of the stack with no layer, for an unknown cause. So the zero of these shifts is unsure by about that much, and those from the blank were mostly more negative than the measured ones.", "threshold_shift_of_all_cells_V": {"mean": -0.897, "standard_error": 0.081, "cells": 127, "mean_from_the_stack_with_no_layer": -0.626}, "r2SCAN": {"vacuum_step_hafnia_less_silica_eV": -0.992, "slab_gap_eV": 3.815, "highest_filled_state_shares": {"Si": 0.01, "O": 0.95, "Hf": 0.01, "Bi": 0.01, "Ca": 0.02}, "lowest_empty_state_shares": {"Si": 0.01, "O": 0.43, "Hf": 0.09, "Bi": 0.46, "Ca": 0.01}, "threshold_shift_V": -0.427, "largest_force_left_eV_per_angstrom": 0.106, "dopants": {"Bi": {"effective_coordination_number": 3.48, "oxygen_bond_angstrom": 2.189, "share_of_its_oxygens_on_Si": 0.43, "share_of_its_oxygens_on_Hf": 0.5}, "Ca": {"effective_coordination_number": 5.14, "oxygen_bond_angstrom": 2.362, "share_of_its_oxygens_on_Si": 0.35, "share_of_its_oxygens_on_Hf": 0.75}}, "Si_O_Si_bridges": 40, "oxygens_on_one_Si": 16, "O_O_bonds": 0}, "structure_from_the_learned_potentials": {"cell_angstrom": [10.5, 10.5, 29.0], "elements": "Si O O Si Si Si Si O O Si Si O Si O O O O O O Si O O Si O O O O Si O Si O Si O O O O O O Si O O O Si O Si O Si Si O Si O Si Si O O Si O O O O O O O Si O Si O O O O O O O O O Hf Hf Hf O O O Hf O Hf O Hf O Hf Hf Hf O O O Hf O O Hf Hf O O Hf Hf O O O Hf O O Hf O O Hf O O O O O Hf Hf O O Hf O O Hf O O Hf Hf O O O O O O O O O O O Hf O O O O O Bi Bi Ca O O Bi O Ca O O O O Bi O Ca Ca", "tags": "000110000011010101110110011001011111011101001111100011011110010010101010121212222212222122112112112121211122111211212122112212222111211211211122111111111111111111", "positions_angstrom": [[0.76, 0.581, 5.836], [4.452, 4.374, 8.002], [8.65, 3.185, 6.725], [2.043, 6.348, 13.317], [9.126, 3.491, 10.208], [4.683, 7.5, 6.536], [5.706, 1.906, 5.929], [0.191, 9.733, 6.543], [2.17, 0.05, 5.184], [8.631, 1.666, 6.136], [7.045, 5.586, 10.387], [4.527, 8.161, 10.412], [9.533, 9.768, 7.686], [1.614, 2.594, 11.058], [4.379, 6.017, 5.923], [10.005, 7.576, 10.853], [1.183, 1.844, 6.762], [9.501, 1.884, 10.244], [8.113, 0.64, 13.362], [7.82, 9.841, 12.448], [5.341, 3.475, 5.664], [3.884, 10.18, 11.891], [4.473, 2.568, 15.249], [3.704, 10.429, 7.439], [3.813, 7.754, 7.892], [6.246, 9.424, 12.095], [9.95, 4.135, 11.452], [9.352, 4.511, 7.329], [2.787, 3.875, 6.025], [7.565, 10.319, 17.18], [4.206, 8.718, 5.545], [0.798, 3.549, 12.161], [10.234, 10.086, 9.079], [7.586, 4.013, 10.313], [8.508, 8.602, 13.201], [5.562, 10.357, 9.591], [7.197, 1.58, 5.386], [7.4, 6.155, 11.845], [4.2, 4.912, 9.524], [6.068, 2.91, 14.952], [8.646, 0.603, 7.379], [3.78, 3.688, 10.461], [1.56, 3.396, 6.973], [2.054, 3.38, 8.518], [3.326, 7.635, 9.441], [1.575, 4.879, 12.672], [0.868, 8.4, 11.081], [2.703, 2.682, 9.83], [1.948, 8.39, 9.849], [7.62, 7.162, 7.684], [9.89, 1.242, 5.143], [4.726, 0.668, 8.469], [5.054, 9.602, 10.966], [3.624, 6.46, 13.439], [8.622, 8.436, 7.681], [9.777, 0.26, 10.466], [7.386, 6.666, 9.21], [3.547, 1.38, 9.414], [3.881, 3.995, 15.765], [9.582, 4.357, 8.925], [0.354, 4.46, 6.694], [0.47, 10.033, 11.408], [4.675, 0.869, 5.209], [4.265, 4.461, 6.378], [8.372, 10.17, 10.954], [3.661, 10.243, 5.814], [3.057, 6.052, 9.62], [8.454, 5.859, 7.1], [6.054, 7.265, 14.884], [5.608, 1.663, 7.546], [3.818, 2.114, 13.835], [6.298, 7.531, 6.797], [8.425, 3.52, 18.29], [6.598, 1.539, 23.855], [2.703, 5.366, 19.177], [5.16, 1.538, 22.329], [1.607, 10.111, 19.778], [10.416, 5.034, 22.325], [6.272, 10.287, 22.042], [9.043, 5.032, 23.793], [3.746, 6.794, 21.85], [10.41, 1.538, 22.326], [8.206, 6.753, 18.371], [5.158, 8.539, 22.335], [3.744, 10.291, 21.846], [7.746, 10.286, 23.427], [9.005, 3.278, 21.842], [9.424, 8.408, 18.556], [7.748, 6.786, 23.427], [7.749, 3.283, 23.425], [6.146, 10.275, 18.06], [0.392, 6.981, 17.978], [3.787, 8.543, 23.807], [7.146, 3.197, 19.764], [5.463, 5.49, 10.28], [8.998, 6.788, 21.842], [7.226, 10.44, 20.11], [4.226, 8.641, 18.478], [1.346, 8.538, 23.854], [6.146, 5.032, 20.126], [2.496, 6.788, 23.431], [4.589, 1.493, 18.313], [6.281, 3.286, 22.034], [0.629, 9.852, 18.088], [9.173, 3.306, 15.532], [1.67, 3.509, 19.614], [1.032, 3.286, 22.034], [6.604, 5.034, 23.855], [9.453, 1.586, 14.532], [0.801, 3.462, 17.938], [8.017, 8.557, 20.056], [2.497, 3.286, 23.428], [6.026, 2.924, 18.062], [5.672, 1.458, 20.192], [1.025, 6.788, 22.041], [8.935, 6.264, 15.628], [1.023, 10.289, 22.04], [6.745, 6.952, 19.759], [2.493, 10.289, 23.431], [9.039, 8.538, 23.797], [6.471, 5.068, 16.473], [1.384, 6.659, 19.726], [3.788, 1.538, 23.803], [3.754, 3.284, 21.846], [7.383, 3.32, 16.495], [6.273, 6.789, 22.043], [1.352, 5.035, 23.854], [10.41, 8.539, 22.327], [5.164, 5.035, 22.33], [0.314, 2.504, 13.294], [3.248, 8.375, 16.826], [5.482, 8.582, 20.234], [8.995, 10.289, 21.84], [0.332, 5.025, 20.283], [3.421, 2.891, 18.884], [6.599, 8.537, 23.857], [0.883, 1.514, 20.052], [5.598, 7.133, 18.072], [1.346, 1.541, 23.856], [8.226, 1.593, 20.173], [7.223, 6.918, 16.386], [7.874, 1.129, 16.304], [3.792, 5.037, 23.799], [9.038, 1.533, 23.8], [8.616, 10.378, 18.453], [1.233, 6.544, 14.726], [9.225, 6.739, 12.681], [2.44, 0.731, 13.106], [10.009, 1.685, 17.996], [2.699, 8.241, 19.69], [2.767, 9.684, 14.495], [0.155, 5.274, 16.318], [3.369, 10.494, 18.847], [5.254, 5.192, 14.326], [0.209, 0.539, 15.484], [8.018, 8.867, 16.65], [1.548, 7.66, 12.388], [0.177, 8.526, 20.224], [1.397, 8.951, 15.916], [4.36, 1.385, 16.355], [4.458, 4.805, 17.822], [4.577, 8.485, 13.84]]}, "structure_after_r2SCAN": {"cell_angstrom": [10.5, 10.5, 29.0], "elements": "Si O O Si Si Si Si O O Si Si O Si O O O O O O Si O O Si O O O O Si O Si O Si O O O O O O Si O O O Si O Si O Si Si O Si O Si Si O O Si O O O O O O O Si O Si O O O O O O O O O Hf Hf Hf O O O Hf O Hf O Hf O Hf Hf Hf O O O Hf O O Hf Hf O O Hf Hf O O O Hf O O Hf O O Hf O O O O O Hf Hf O O Hf O O Hf O O Hf Hf O O O O O O O O O O O Hf O O O O O Bi Bi Ca O O Bi O Ca O O O O Bi O Ca Ca", "tags": "000110000011010101110110011001011111011101001111100011011110010010101010121212222212222122112112112121211122111211212122112212222111211211211122111111111111111111", "positions_angstrom": [[0.76, 0.581, 5.836], [4.452, 4.374, 8.002], [8.65, 3.185, 6.725], [2.149, 6.4, 13.235], [9.146, 3.515, 10.227], [4.683, 7.5, 6.536], [5.706, 1.906, 5.929], [0.191, 9.733, 6.543], [2.17, 0.05, 5.184], [8.631, 1.666, 6.136], [7.061, 5.614, 10.405], [4.545, 8.168, 10.402], [9.533, 9.768, 7.686], [1.645, 2.625, 11.034], [4.379, 6.017, 5.923], [10.053, 7.589, 10.812], [1.183, 1.844, 6.762], [9.516, 1.907, 10.266], [8.197, 0.703, 13.186], [7.87, 9.86, 12.353], [5.341, 3.475, 5.664], [3.927, 10.207, 11.865], [4.55, 2.642, 15.055], [3.704, 10.429, 7.439], [3.813, 7.754, 7.892], [6.294, 9.44, 12.044], [10.0, 4.178, 11.44], [9.352, 4.511, 7.329], [2.787, 3.875, 6.025], [7.685, 10.319, 16.987], [4.206, 8.718, 5.545], [0.87, 3.612, 12.124], [10.281, 10.132, 9.042], [7.612, 4.045, 10.361], [8.578, 8.655, 13.14], [5.584, 10.354, 9.56], [7.197, 1.58, 5.386], [7.404, 6.19, 11.865], [4.219, 4.926, 9.521], [6.152, 2.941, 14.752], [8.646, 0.603, 7.379], [3.822, 3.684, 10.438], [1.56, 3.396, 6.973], [2.054, 3.38, 8.518], [3.342, 7.64, 9.442], [1.658, 4.952, 12.58], [0.896, 8.431, 11.046], [2.731, 2.69, 9.814], [1.974, 8.423, 9.814], [7.62, 7.162, 7.684], [9.89, 1.242, 5.143], [4.726, 0.668, 8.469], [5.08, 9.611, 10.939], [3.728, 6.529, 13.316], [8.622, 8.436, 7.681], [9.804, 0.282, 10.43], [7.403, 6.681, 9.216], [3.556, 1.378, 9.409], [3.998, 4.082, 15.567], [9.582, 4.357, 8.925], [0.354, 4.46, 6.694], [0.488, 10.058, 11.378], [4.675, 0.869, 5.209], [4.265, 4.461, 6.378], [8.399, 10.136, 10.841], [3.661, 10.243, 5.814], [3.068, 6.057, 9.635], [8.454, 5.859, 7.1], [6.181, 7.308, 14.746], [5.608, 1.663, 7.546], [3.841, 2.191, 13.667], [6.298, 7.531, 6.797], [8.538, 3.494, 18.106], [6.81, 1.548, 23.672], [2.84, 5.383, 18.978], [5.372, 1.546, 22.146], [1.758, 10.118, 19.595], [10.627, 5.042, 22.142], [6.484, 10.295, 21.86], [9.255, 5.041, 23.61], [3.958, 6.802, 21.667], [10.622, 1.546, 22.144], [8.365, 6.757, 18.19], [5.369, 8.548, 22.152], [3.956, 10.3, 21.664], [7.957, 10.295, 23.244], [9.216, 3.286, 21.659], [9.566, 8.435, 18.382], [7.96, 6.794, 23.245], [7.96, 3.291, 23.242], [6.254, 10.272, 17.842], [0.534, 6.995, 17.802], [3.999, 8.552, 23.624], [7.267, 3.19, 19.583], [5.483, 5.508, 10.27], [9.21, 6.796, 21.66], [7.355, 10.443, 19.912], [4.374, 8.648, 18.312], [1.558, 8.547, 23.672], [6.316, 5.044, 19.947], [2.707, 6.796, 23.249], [4.693, 1.512, 18.124], [6.493, 3.295, 21.851], [0.767, 9.864, 17.914], [9.262, 3.325, 15.4], [1.798, 3.519, 19.44], [1.244, 3.294, 21.851], [6.816, 5.042, 23.672], [9.527, 1.603, 14.406], [0.932, 3.471, 17.769], [8.181, 8.575, 19.872], [2.709, 3.294, 23.246], [6.13, 2.944, 17.884], [5.797, 1.451, 19.993], [1.236, 6.796, 21.858], [9.061, 6.314, 15.393], [1.234, 10.297, 21.858], [6.911, 6.963, 19.577], [2.705, 10.297, 23.248], [9.251, 8.546, 23.615], [6.604, 5.082, 16.284], [1.544, 6.677, 19.554], [4.0, 1.547, 23.621], [3.965, 3.293, 21.663], [7.46, 3.316, 16.318], [6.485, 6.797, 21.861], [1.563, 5.044, 23.672], [10.621, 8.547, 22.144], [5.376, 5.044, 22.148], [0.427, 2.588, 13.278], [3.345, 8.29, 16.7], [5.658, 8.604, 20.046], [9.206, 10.297, 21.658], [0.492, 5.046, 20.1], [3.548, 2.912, 18.711], [6.811, 8.545, 23.675], [1.02, 1.523, 19.877], [5.751, 7.138, 17.902], [1.558, 1.55, 23.673], [8.339, 1.595, 20.028], [7.358, 6.925, 16.221], [7.949, 1.122, 16.088], [4.004, 5.045, 23.617], [9.25, 1.541, 23.617], [8.736, 10.415, 18.253], [1.383, 6.565, 14.668], [9.27, 6.77, 12.659], [2.471, 0.754, 13.079], [10.159, 1.692, 17.782], [2.864, 8.258, 19.548], [2.923, 9.775, 14.498], [0.241, 5.284, 16.187], [3.493, 10.494, 18.635], [5.408, 5.251, 14.114], [0.282, 0.563, 15.352], [8.161, 8.869, 16.485], [1.6, 7.727, 12.361], [0.337, 8.537, 20.037], [1.51, 8.93, 15.799], [4.432, 1.468, 16.173], [4.59, 4.839, 17.638], [4.668, 8.541, 13.778]]}, "run_times": ["melt and quench of 2 cells with the learned potential PET-MAD, 64 runs (162 atoms): 3,067 to 6,773 s each on 4 vCPUs (AMD EPYC, Intel Xeon).", "r²SCAN relaxation, 128 runs (162 atoms): 112 to 903 s each on 16 vCPUs (AMD EPYC, Intel Xeon).", "HSE06 single point, 4 runs (162 atoms): 463 to 796 s each on 16 vCPUs (AMD EPYC)."]}